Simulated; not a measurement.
{"step": "Ru(EtCp)(dmpd)* → Ru(CH3C(CH2)CHC(CH2)CH2)(EtCp)* + H*", "covered_by": "(EtCp)*, 2 in the cell, or 1.2 a nm²", "abbreviations": {"dmpd": "2,4-dimethylpentadienyl, C7H11", "EtCp": "ethylcyclopentadienyl, C7H9"}, "face": "Ru(10-15)", "about": "Part of a network of reactions for the thermal atomic layer deposition of Ru on itself. The slab was cut from the crystal at rev-vdW-DF2's lattice (a = 2.711, c = 4.276 Å), and is 7.2 Å thick, with its lowest 50% of atoms held. It has narrow (0001) terraces, between steps of both close-packed sorts. In rev-vdW-DF2's tests of this slab with Cl, CO and an adatom, a finer k-mesh than the energies' moved an energy of adsorption by up to 0.01 eV (0.6%), a wider cell (where the site was the same) by 0.01 eV (0.6%), and more held layers by 0.13 eV (7.0%), where the percentages are of those energies' mean size.", "method": "Plane-wave PAW DFT in our DFT code. rev-vdW-DF2 made the structures and vibrations, from starts that learned potentials proposed, and r²SCAN+rVV10, optB88-vdW and RPBE are single points on those structures. optB88-vdW is close kin to rev-vdW-DF2, so their agreement shows little. RPBE has no dispersion, so it binds large fragments too weakly, to the slab and to each other. A star marks what is adsorbed. Energies are electronic, with no zero-point energy unless they say so. PET-MAD ran with D3 dispersion. The slab is Ru100, with its lowest 50 atoms held, in a cell of 1.69 nm² by 25 Å, with a dipole correction. Its k-mesh is 2×2 shifted for structures and 2×2 shifted for energies, which are extrapolated from a Gaussian smearing of 0.2 eV. Each energy had a search for lower electronic states. rev-vdW-DF2's also tested for a magnet, and the other methods have spin only where it found one. In a bond or a structure the slab's atoms are marked (s) and the layer's (l), and z is from the slab's highest atom under the layer alone. Atoms count as bonded within 1.22 times the sum of their covalent radii plus 0.1 Å, and hollows of different stacking aren't told apart. Wavenumbers are with the slab held still, so by the reduced mass the stretch of a bond to one of its atoms is too low, by up to about half where that atom is much the lighter. The layer is held still too, so the stretch of a heavy atom's bond to one of its light atoms can be several times too low. The layer's copies are spectators, and whatever the equation names is added to them. Every structure has that same count, which stay whole on the slab but are arranged anew, and its energy is taken against the layer alone, as its own search arranged it, which needn't be the lowest way. What is added can squeeze the spectators into the rest of a small cell, which can cost more than on a wide face at this coverage. Only a metal atom that is added, bare or in a complex, may bond to spectators, and not if one of its ligands is their like. Any other bond to one counts as another species, and so as another step. Whether such a layer would form, or last at a process's temperature, isn't tested here. Each reactant and product is at its lowest found, in a cell of its own with the whole layer. But Ru(EtCp)(dmpd)* was sought by landing the free molecule, so a lower form may lie behind a barrier. A path may pass through such a form, and the values still count from the given one.", "the_layer_alone_in_rev-vdW-DF2": {"copies_by_their_bonds": {"C to 1 Ru (×4); C to 2 Ru": 1, "C to 1 Ru (×4)": 1}}, "search": "The learned potential PET-MAD began 18 scans and 40 guesses with the bonds half made, tried tops in 64 further arrangements of the spectators, and refined the lowest. A further search put DFT's top on the clean face among the spectators. Another search began from a low pose of Ru(EtCp)(dmpd)* that DFT had relaxed. DFT tried only the lowest few paths, and a lower one may exist. Moves between sites, of the spectators too, are taken to be faster than the step.", "known_errors": ["Against 15 barriers of small molecules on Ru, Rh, Ir and NiAl, derived from measurements (three are those of functionals that match molecular beams, one of them RPBE), the mean absolute error was 0.41 eV (46% of the mean size) in rev-vdW-DF2, 0.50 (55%) in r²SCAN+rVV10, 0.35 (39%) in optB88-vdW and 0.16 (18%) in RPBE. On average rev-vdW-DF2 put the 7 from the gas 0.56 eV (77%) too low, the 5 splittings on the surface 0.29 eV (31%) too low and the 3 recombinations 0.28 eV (22%) too high. In rev-vdW-DF2, 29 differences between them of over 0.2 eV (0.87 on average) were 58% off, and 86% had the right sign. So rev-vdW-DF2 missed our pass mark (0.2 eV and 25%, with differences under 50% off and 85% right in sign). RPBE met it. Trends between faces are barely tested. No measured case had a halogen, a precursor or a large ligand, or was on Mo or a silicide.", "In all 26 whole reactions that were checked against tabulated enthalpies (of metal halides, carbonyls and RuO₄), all four methods put the way from the gaseous precursor to the film too far uphill, by a mean 1.6 to 1.9 eV a molecule (47% to 57% of the mean size). Their spread doesn't show this error, and how it's shared among the steps is unknown.", "That check is of clean faces. Among spectators only two values were checked, water's binding among O on Ru and CO's barrier to burning among O on Rh (with 0.44 of a layer, against the measured 0.5), and the mean absolute error was 0.18 eV (20% of the mean size) in rev-vdW-DF2, 0.33 (37%) in r²SCAN+rVV10, 0.18 (21%) in optB88-vdW and 0.27 (30%) in RPBE. These are too few for a pass.", "A lower arrangement may exist. A fragment that is no step's reactant has seldom had such a start.", "Of 161 random states and tops on covered faces, a search twice as long from another seed found one lower by over 0.1 eV for 29 (18%), by 1.12 eV at most, and only a higher one for 25. It found one for 1 of the 2 that had none.", "In 14 random cases with no spin in the narrower cells, VASP's r²SCAN+rVV10 gave the saddles' heights over their two ends within 0.008 eV of this program's on average (1.0% of their mean size), and 0.04 eV at worst."], "outcome": "The top is a saddle that was converged on DFT's forces, with a negative curvature along its mode. DFT relaxations from its two sides gave the structures before and after it. Those could stop at 0.05 eV/Å, so either may be a shelf and no true minimum.", "top_above_the_reactants_eV": {"covered": {"rev-vdW-DF2": 0.68, "r²SCAN+rVV10": 0.65, "optB88-vdW": 0.8, "RPBE": 0.91, "range": "0.26 eV, 34% of their mean size (0.15 eV without RPBE)"}, "clean": {"r²SCAN+rVV10": -1.09, "optB88-vdW": -0.65, "RPBE": -0.15}}, "top_above_the_free_molecule_eV": {"covered": {"rev-vdW-DF2": -3.09, "r²SCAN+rVV10": -3.62, "optB88-vdW": -3.07, "RPBE": 0.21, "range": "3.83 eV, 153% of their mean size (0.55 eV without RPBE)", "signs": "differ, but only by RPBE's"}, "clean": {"rev-vdW-DF2": -5.05, "r²SCAN+rVV10": -5.79, "optB88-vdW": -4.82, "RPBE": -1.69}}, "rise_of_the_top_from_the_clean_face_eV": {"rev-vdW-DF2": 1.96, "r²SCAN+rVV10": 2.17, "optB88-vdW": 1.75, "RPBE": 1.89, "range": "0.42 eV, 22% of their mean size (0.42 eV without RPBE)", "signs": "agree"}, "entrance": "PET-MAD pressed the molecule through the layer onto the slab and lifted it off in several ways, and DFT relaxed only the highest point of the lowest one or two, with the height of its centre held and springs that keep its bonds from stretching far, which can raise it. A point whose layer then moved by over 0.8 Å is passed over, so the easiest way in may be lower. It lay 5.5 Å from the slab, and at -0.18 eV against the free molecule in rev-vdW-DF2. So no clear barrier over the gas was seen, but the potential may hide one further in. The layer moved by up to 0.7 Å in that relaxation, so a point further in may lie higher.", "rates": {"about": "By transition-state theory, at kT/h over the highest in free energy of the top and the two sides, with no tunnelling, diffusion or count of equivalent paths. Where two fragments meet, a constant is per site, and is to be multiplied by both coverages. The adsorbate's atoms vibrate harmonically on a rigid slab, with imaginary modes and those under 50 cm⁻¹ raised to that, which understates the entropy of what is loosely bound. They leave out the layer's own vibrations and the entropy of its arrangements. The products apart have no energy here, so no rise to them is counted.", "°C": [200, 300, 400], "forward": {"rev-vdW-DF2_zero_point_change_to_the_top_eV": -0.16, "rev-vdW-DF2_prefactor_over_the_top_at_300_°C_per_s": "3.3e+12", "log10_rate_constant_per_s": {"rev-vdW-DF2": [7.0, 8.0, 8.7], "r²SCAN+rVV10": [7.3, 8.2, 8.9], "optB88-vdW": [5.6, 6.9, 7.8], "RPBE": [4.5, 5.9, 7.0], "range": [2.8, 2.3, 1.9], "range_without_RPBE": [1.7, 1.3, 1.1]}}, "from_the_gas": {"about": "Of an ideal gas that is trapped at every collision, and then either leaves or takes this step, on 15 sites a nm². It assumes a free way to where the path begins, which may be a ready hole in the layer, so the real chance may be orders of magnitude lower.", "collisions_per_site_and_s_at_10_Pa": [4700.0, 4300.0, 4000.0], "log10_chance_per_collision_if_the_way_in_is_free": {"rev-vdW-DF2": [0.0, 0.0, 0.0], "r²SCAN+rVV10": [0.0, 0.0, 0.0], "optB88-vdW": [0.0, 0.0, 0.0], "RPBE": [-5.8, -5.6, -5.5], "range": [5.8, 5.6, 5.5], "range_without_RPBE": [0.0, 0.0, 0.0]}}}, "in_rev-vdW-DF2": {"apart": {"Ru(EtCp)(dmpd)*": "Ru to 3 Ru; C to 1 Ru (×5)"}, "along_the_path": {"before": {"eV_against_the_top_on_the_structures_mesh": -0.7, "parting_C16–H19_Å": 1.09, "bonded": "Ru to 3 Ru; C to 1 Ru (×5)"}, "top": {"eV_against_the_top_on_the_structures_mesh": 0.0, "parting_C16–H19_Å": 1.56, "bonded": "Ru to 3 Ru; C to 1 Ru (×6); H to 2 Ru"}, "after": {"eV_against_the_top_on_the_structures_mesh": -0.67, "parting_C16–H19_Å": 3.18, "bonded": "Ru to 3 Ru; C to 1 Ru (×6); H to 2 Ru"}}, "at_the_top": {"bonds_to_the_slab_Å": {"Ru1–Ru(s)": [2.5, 2.66, 2.7], "C2–Ru(s)": [2.17], "C5–Ru(s)": [2.51], "C10–Ru(s)": [2.21], "C12–Ru(s)": [2.17], "C13–Ru(s)": [2.22], "C16–Ru(s)": [2.32], "H19–Ru(s)": [1.84, 1.86]}, "own_bonds_Å": {"C2–C5": 1.44, "C5–C6": 1.52, "C5–C10": 1.46, "C10–C12": 1.44, "Ru1–C13": 2.43, "C12–C13": 1.49, "C12–C16": 1.44, "C20–C24": 1.54, "Ru1–C27": 2.25, "C24–C27": 1.5, "Ru1–C28": 2.24, "C27–C28": 1.44, "Ru1–C30": 2.23, "C28–C30": 1.43, "Ru1–C32": 2.21, "C30–C32": 1.44, "Ru1–C34": 2.21, "C27–C34": 1.43, "C32–C34": 1.44}, "bader_charge_e": -0.48, "bader_charges_e": {"Ru1": 0.35, "C2": -0.16, "C5": -0.06, "C6": 0.01, "C10": -0.12, "C12": -0.06, "C13": -0.24, "C16": -0.1, "C20": 0.03, "C24": 0.07, "C27": -0.09, "C28": -0.11, "C30": -0.09, "C32": -0.11, "C34": -0.1}, "work_function_eV": {"the_layer_alone": 3.96, "with_it": 3.44}, "wavenumbers_cm-1": "584i 51 54 64 73 79 82 109 116 123 155 157 167 207 229 230 256 284 299 306 313 335 351 366 374 382 423 429 474 533 549 559 576 580 629 636 648 771 779 788 802 809 825 841 847 855 879 885 894 951 954 966 983 994 999 1010 1017 1022 1029 1036 1044 1062 1153 1191 1211 1227 1238 1242 1296 1317 1323 1344 1348 1349 1360 1361 1373 1399 1414 1424 1432 1434 1443 1444 1453 1460 2818 2878 2926 2934 2944 2959 2998 2998 3003 3009 3012 3029 3036 3042 3075 3110 3119 3120 3142", "to_the_nearest_spectators_Å": ["H25–H(l) 2.12", "H14–H(l) 2.14"], "structure_Å": "Ru1 0.00 0.00 1.67; C2 1.99 -6.48 2.10; H3 0.97 -6.77 2.35; H4 2.73 -7.14 2.55; C5 2.38 -5.10 2.02; C6 3.84 -4.81 2.33; H7 4.23 -3.94 1.77; H8 3.93 -4.58 3.41; H9 4.48 -5.67 2.09; C10 1.58 -3.88 1.99; H11 2.16 -2.96 2.15; C12 0.15 -3.68 1.97; C13 -0.51 -2.35 2.07; H14 -1.57 -2.45 2.32; H15 -0.01 -1.76 2.89; C16 -0.68 -4.80 1.61; H17 -1.74 -4.60 1.50; H18 -0.47 -5.78 2.05; H19 -0.55 -5.38 0.16; C20 2.97 0.35 5.28; H21 3.52 1.19 4.84; H22 2.30 0.75 6.06; H23 3.69 -0.32 5.76; C24 2.16 -0.40 4.20; H25 2.85 -0.82 3.45; H26 1.64 -1.26 4.66; C27 1.17 0.49 3.53; C28 -0.24 0.58 3.83; H29 -0.77 -0.06 4.53; C30 -0.84 1.58 3.01; H31 -1.88 1.89 3.02; C32 0.21 2.14 2.19; H33 0.11 2.99 1.51; C34 1.43 1.46 2.51; H35 2.39 1.67 2.03; Ru(s) 0.75 0.44 -0.89; Ru(s) -1.83 0.64 -0.14; Ru(s) -0.43 -1.74 -0.07; Ru(s) 2.21 -6.49 -0.06; Ru(s) 0.79 -4.15 -0.06; Ru(s) -1.20 -5.24 -1.58; H(l) 4.20 0.53 2.54; H(l) -3.48 -3.11 1.63"}}, "notes": ["The two faces' tops are bound in unlike ways, so their difference includes a change of path.", "Where a top lies below the reactants or the products, the barrier is only the rise to the higher of those."], "run_times": ["a search for a fragment's layers with the learned potential PET-MAD (260 atoms): 8,901 s on 16 vCPUs (AMD EPYC).", "anneals by molecular dynamics, and relaxations with a learned potential, and not DFT (132 atoms): 104 s on one shared H100.", "relaxations with a learned potential, and not DFT (132 atoms): 2 s on one shared H100.", "rev-vdW-DF2 relaxation of a slab in our DFT code, 4 runs (132 atoms): 481 to 1,185 s each on 16 vCPUs (AMD EPYC).", "rev-vdW-DF2 single point on a slab in our DFT code, with a search for lower electronic states, 4 runs (132 to 167 atoms): 143 to 1,683 s each on 16 vCPUs (AMD EPYC, Intel Xeon).", "a search for a fragment's poses with the learned potential PET-MAD (135 atoms): 2,777 s on 16 vCPUs (AMD EPYC).", "a search for a step's saddles with the learned potential PET-MAD, 4 runs (135 to 167 atoms): 715 to 3,606 s each on 16 vCPUs (Intel Xeon).", "a search for a fragment's poses among spectators with the learned potential PET-MAD (167 atoms): 4,407 s on 16 vCPUs (Intel Xeon).", "rev-vdW-DF2 search for a saddle and its ends in our DFT code, with the learned potential PET-MAD choosing the steps, 2 runs (167 atoms): 2,227 to 4,042 s each on 16 vCPUs (AMD EPYC, Intel Xeon).", "r²SCAN+rVV10 single point on a slab in our DFT code, with a search for lower electronic states, 2 runs (132 to 167 atoms): 442 to 603 s each on 16 vCPUs (AMD EPYC, Intel Xeon).", "optB88-vdW single point on a slab in our DFT code, with a search for lower electronic states, 2 runs (132 to 167 atoms): 77 to 103 s each on 16 vCPUs (AMD EPYC).", "RPBE single point on a slab in our DFT code, with a search for lower electronic states, 2 runs (132 to 167 atoms): 92 to 110 s each on 16 vCPUs (Intel Xeon).", "rev-vdW-DF2 force constants of an adsorbate by finite differences in our DFT code, 6 runs (167 atoms): 1,374 to 2,510 s each on 16 vCPUs (AMD EPYC, Intel Xeon)."]}